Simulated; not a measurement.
{"formula": "MgAl2S4", "space_group": "R-3m", "property": "point defect", "of": {"defect": "Si on Al's site"}, "method": {"name": "DD-RSH-CAM supercell at one k-point, with the atoms held where r²SCAN+rVV10 left them after a search in PBEsol, and corrected for its size", "program": "VASP 6.6.1, with our DFT code for the band gap and the permittivities, and pydefect 0.10.1 for the correction", "known_error": "Seventeen donors' levels were 0.19 eV from measured ones on average, but the six deeper than 0.1 eV were 0.4 off and the worst 1.7."}, "notes": ["Charges from +1 to −1 were calculated, in a supercell of 49 atoms whose images lie 9.8 Å apart. There, at one mean-value k-point, away from Γ, VASP relaxed twelve defect structures with PBEsol, and then, with r²SCAN+rVV10, the best at each charge that the defect held. A relaxation stops, often at its first step in the second functional, once it is predicted to gain under 4 meV more in the first or 8 meV in the second, and that gain is counted. One that runs out of steps may have up to 50 meV left. The size correction (after Kumagai and Oba) uses a static permittivity of 5.8 to 8.6 by axis.", "Only the nearest neighbours are listed, so longer bonds may be left out.", "The remaining notes are on the crystal's structure and ground state.", "The gap in r²SCAN+rVV10 is typically 20 to 30% too narrow, by our tests."], "structure": {"cell": {"a": 3.685, "c": 36.643}, "sites": [["Mg", "3a", 0, 0, 0], ["Al", "6c", 0, 0, 0.2369], ["S", "6c", 0, 0, 0.1224], ["S", "6c", 0, 0, 0.2957]], "relaxed_in": "r²SCAN+rVV10", "starting_structure": "a calculated one from the Materials Project"}, "values": {"host_band_gap_eV": 3.74, "stable_charges": [1, -1], "transition_levels": [{"charges": "+1/-1", "above_valence_band_eV": 2.36, "below_conduction_band_eV": 1.39}]}, "ground_state": {"method": "r²SCAN+rVV10", "program": "our DFT code", "energy_above_hull_meV_per_atom": 38, "magnetic_order": "none"}, "notes_on_the_results": {"notes": ["VASP then ran DD-RSH-CAM on three of the defect's structures and on the perfect cell, with the atoms held. Those are the states that were stable in r²SCAN or might become so, and the hybrid hasn't tested any other charge. The valence-band top is the perfect cell's highest level, moved by r²SCAN's step from its k-point to the true top, and the gap of 3.7 eV is DD-RSH-CAM's by our DFT code. DD-RSH-CAM's share of exact exchange falls from 100% at short range to 22% at long range, which is the inverse of the crystal's electronic permittivity, and is half way between at 0.4 Å.", "As the Fermi level rises through the gap, the defect's charge goes from +1 to −1. (+1/−1) lies 2.36 eV above the valence-band top and 1.39 eV below the conduction-band bottom. It takes more than one electron at once (negative U), and there the charge 0 lies 0.18 eV higher.", "Counting from the valence-band top, the study from r²SCAN+rVV10's energies, in HSE06's gap of 3.0 eV, has (+1/−1) at 1.84 eV. That puts (+1/−1) 1.14 eV below HSE06's conduction-band bottom.", "At a charge of +1, it has 4 S at 2.04 to 2.23 Å, where Al had 4 S at 2.16 to 2.33 Å. At a charge of −1, it has 3 S at 2.08 to 2.36 Å, where Al had 4 S at 2.16 to 2.33 Å (of which 1 S is now 3.78 Å away), and lies 1.3 Å off the site.", "The remaining notes are on the crystal's structure and ground state.", "The crystal lies 38 meV per atom above another structure of this formula, a measured one (COD 1536643) in space group Pnma."]}, "run_times": {"this_property": ["Our DFT code, r²SCAN DFPT permittivity and Born charges with their ground state (7 atoms, 121 k-points, further k-points of its own for the field's response): 24 s on 4 vCPUs (AMD EPYC).", "Our DFT code, RPA@r²SCAN dielectric matrix at one q-point with its ground state (7 atoms, 16 k-points, 1,290 empty bands, 150 eV screening cutoff): 13 s on 16 vCPUs (AMD EPYC).", "Our DFT code, DD-RSH-CAM single point (7 atoms, 100 k-points): 35 s on 16 vCPUs (Intel Xeon).", "Our DFT code, DD-RSH-CAM's screened stand-in single point with band energies (7 atoms, 100 k-points, bands at 2 k-points): 47 s on 16 vCPUs (AMD EPYC).", "Our DFT code, r²SCAN single point, 2 runs (7 atoms): 4 s (100 k-points) and 5 s (256 k-points) on 4 vCPUs (AMD EPYC).", "Our DFT code, r²SCAN single point with band energies, 2 runs (7 atoms, 100 k-points): 4 s (bands at 19 k-points) and 5 s (bands at 59 k-points) on 4 vCPUs (AMD EPYC).", "Our DFT code, HSE06 single point with band energies (7 atoms, 100 k-points, bands at 2 k-points): 28 s on 16 vCPUs (AMD EPYC).", "Our DFT code, r²SCAN single point with band energies (7 atoms, 128 k-points, bands at 4 k-points): 8 s on 4 vCPUs (AMD EPYC).", "Our DFT code, r²SCAN DFPT Γ-point phonons, permittivity and Born charges with their ground state (7 atoms, 121 k-points, further k-points of its own for the field's response): 15 s on 16 vCPUs (AMD EPYC).", "pydefect, finite-size charge corrections, 13 runs: 2 to 3 s each on 4 vCPUs (AMD EPYC), summing to 29 s.", "Its runs, timed or not, include those on the perfect crystal, and the semilocal search for the defect's structures."]}}